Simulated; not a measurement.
{"formula": "Ba3MoN4", "space_group": "Pbca", "property": "spin–orbit splittings at the band edges", "method": {"name": "r²SCAN with spin–orbit coupling", "program": "dft", "known_error": "In our tests on 11 semiconductors with no atom heavier than tellurium, r²SCAN's split-off energies were typically 5% under the measured ones (in Carrier and Wei, arXiv:cond-mat/0403409), while its gaps are usually too narrow, and its spin splittings have had only one test against measurement (Sakano et al., arXiv:1205.3005)."}, "notes": ["The bands, and so the gap, were made self-consistent with spin–orbit coupling, with no atom moved.", "The crystal has an inversion, which with time reversal keeps every level twofold, so no band's spins are split.", "Coordinates of k are in the reciprocal axes of the conventional cell.", "The remaining notes are on the crystal's structure and ground state.", "The gap in r²SCAN is typically 20 to 30% too narrow, by our tests."], "values": {"r²SCAN_gap_without_the_coupling_eV": 2.14, "r²SCAN_gap_with_the_coupling_eV": 2.14, "valence_top_at": "Γ", "conduction_bottom_at": "near k = (0, 0.21, 0)", "valence_spin_splitting_meV": 0, "valence_spin_splitting_coefficient_α_eV_Å": 0, "conduction_spin_splitting_meV": 0, "conduction_spin_splitting_coefficient_α_eV_Å": 0}, "structure": {"cell": {"a": 10.399, "b": 12.175, "c": 10.877}, "sites": [["Ba", "8c", 0.0313, 0.1054, 0.1256], ["Ba", "8c", 0.1252, 0.643, 0.0287], ["Ba", "8c", 0.1997, 0.1192, 0.7213], ["Mo", "8c", 0.198, 0.114, 0.4041], ["N", "8c", 0.0728, 0.0162, 0.3477], ["N", "8c", 0.1209, 0.2186, 0.5036], ["N", "8c", 0.1895, 0.5366, 0.5059], ["N", "8c", 0.2113, 0.6774, 0.273]], "relaxed_in": "r²SCAN", "starting_structure": "a calculated one from the Materials Project"}, "ground_state": {"method": "r²SCAN", "program": "dft", "energy_above_hull_meV_per_atom": 0, "magnetic_order": "none"}, "notes_on_the_results": {"notes": ["Without the coupling, neither edge is a threefold level that lies clear of the other bands, so no split-off energy is given."]}, "run_times": {"this_property": ["r²SCAN+SOC single point with band energies (64 atoms, 8 k-points, with a search for the band edges over many further k-points): 2.8 min on 16 vCPUs (AMD EPYC)."]}}